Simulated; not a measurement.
{"formula": "CaIrPtSi2", "space_group": "I-4m2", "property": "plasma frequency and Fermi velocity", "method": {"name": "r²SCAN", "program": "The DFT code and BoltzTraP2 26.3.1", "known_error": "In our tests on 28 metals, its plasma frequencies missed the measured ones by 13% in the median and were mostly too high, most of all in the magnets Fe and FeSn, at 1.7 and 2.6 times the measured."}, "notes": ["BoltzTraP2 interpolated the bands from 264 irreducible k-points. The sums over the Fermi surface are at 300 K, without spin–orbit coupling. The plasma frequency is Drude's, unscreened. All electrons are taken to have one mean free path λ, which isn't calculated. Correlations that make electrons heavier are left out."], "caution": "The crystal's structure or ground state is in some doubt; see the notes after the results.", "values": {"plasma_frequency_eV": 4.23, "rms_fermi_velocity_1e5_m_per_s": 5.96, "resistivity_times_mean_free_path_1e-16_ohm_m2": 17.1, "lowest_plasma_frequency_eV": 4.05, "highest_plasma_frequency_eV": 4.56, "resistivity_times_mean_free_path_along_best_axis_1e-16_ohm_m2": 15.9, "resistivity_times_mean_free_path_along_worst_axis_1e-16_ohm_m2": 17.7}, "structure": {"cell": {"a": 4.052, "c": 10.214}, "sites": [["Ca", "2a", 0, 0, 0], ["Ir", "2c", 0, 0.5, 0.25], ["Pt", "2d", 0, 0.5, 0.75], ["Si", "4e", 0, 0, 0.3802]], "relaxed_in": "r²SCAN", "starting_structure": "a calculated one from the Alexandria database"}, "ground_state": {"method": "r²SCAN", "program": "dft", "energy_above_hull_meV_per_atom": 56, "magnetic_order": "none"}, "notes_on_the_results": {"notes": ["The plasma frequency is 4.05 eV in the ab plane and 4.56 along c, with a root mean square of 4.23. On their own k-mesh, these sums have 0.32 states per eV and atom at the Fermi level.", "The resistivity times λ is 17.7 × 10⁻¹⁶ Ω m² in the ab plane and 15.9 along c, with a harmonic mean of 17.1.", "The remaining notes are on the crystal's structure and ground state.", "The crystal lies 56 meV per atom above another structure of this formula, one built by analogy with a form of YIrPtSi₂, in space group P4/nmm."]}, "run_times": {"this_property": ["r²SCAN single point with band energies, 3 runs (5 atoms, 512 k-points): from 20 s (bands at 89 k-points) to 37 s (bands at 320 k-points) on 4 vCPUs (Intel Xeon), summing to 87 s.", "BoltzTraP2, band interpolation and Boltzmann transport, 2 runs (5 atoms, 3 bands): 5 s (89 irreducible k-points) and 5 s (264 irreducible k-points) on 4 vCPUs (AMD EPYC).", "Together these used 6.5 vCPU-minutes."]}}